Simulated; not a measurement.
{"formula": "Ba3Ir4In4", "space_group": "I-43m", "property": "Mössbauer parameters", "of": {"nucleus": "193Ir"}, "method": {"name": "r²SCAN", "program": "dft", "known_error": "These runs use's own PAW data, which differ from the ground state's."}, "notes": ["Spin–orbit coupling is left out, which can move the gradients at and beside Ir and In. In our tests it moved some heavy elements' by next to nothing, and Bi's in Bi₂Se₃ by over half."], "structure": {"cell": {"a": 8.29}, "sites": [["Ba", "6b", 0, 0.5, 0.5], ["Ir", "8c", 0.1156, 0.1156, 0.1156], ["In", "8c", 0.2998, 0.2998, 0.2998]], "relaxed_in": "r²SCAN", "starting_structure": "a calculated one, made by putting other elements into a structure from the Materials Project or the Crystallography Open Database and relaxing it with the learned potential PET-OMat"}, "values": {"sites": {"Ir": {"isomer_shift_mm_per_s": -0.2, "quadrupole_splitting_mm_per_s": -1.97, "Vzz_1e21_V_per_m2": -12.8, "asymmetry": 0, "Vzz_axis": "along ⟨111⟩ (towards a neighbouring In)"}}}, "ground_state": {"method": "r²SCAN", "program": "dft", "energy_above_hull_meV_per_atom": 39, "magnetic_order": "none"}, "notes_on_the_results": {"notes": ["The parameters are for atoms at rest. Velocities are for the γ ray of 73 keV. The splitting has the sign of eQVzz, for the ground level's tabulated quadrupole moment Q of +751 mb (Stone, IAEA, INDC(NDS)-0833, 2021).", "By Löwdin's projections in the DFT code, Ir's d orbitals hold 8.10 electrons, and dxy + dx²−y² − (dxz + dyz)/2 − dz² is +0.17, with z along the axis of Vzz. These counts move charge from anions to cations, so they compare only between sites with like neighbours, and to about 0.03 electron. A positive imbalance makes Vzz more positive, but uneven p orbitals, which aren't counted, often outweigh it.", "The isomer shift is against Ir metal, from the density at the nucleus by a straight line that is fitted to the measured shifts of 7 sites. So few sites make the known error itself unsure, and five of them are complex ions, which we calculated in salts of our own choice."]}, "run_times": {"this_property": ["r²SCAN single point with electric field gradients (11 atoms, 9×9×9 k-mesh): 45 s on 4 vCPUs (Intel Xeon).", "r²SCAN single point with electric field gradients on a coarser k-mesh as a check (11 atoms, 7×7×7 k-mesh): 43 s on 4 vCPUs (Intel Xeon).", "r²SCAN single point (11 atoms, 7×7×7 k-mesh): 24 s on 4 vCPUs (AMD EPYC).", "Together these used 7.5 vCPU-minutes."]}}